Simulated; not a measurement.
{"formula": "BaZn(SeO4)2", "space_group": "R-3", "property": "Bader charges", "method": {"name": "r²SCAN, with Bader's analysis of the density", "program": "our DFT code", "known_error": "In our tests on over 100 crystals, our DFT code's and VASP's mean charges of an element differed by 0.01 e in the median, and by about 0.3 e at most, in perchlorates, where our DFT code's match a calculation with all the electrons."}, "notes": ["A Bader charge is not an oxidation state: in a salt it's usually smaller, and in an alloy it also counts how the atoms share the space.", "Our own script averages the atoms' charges, and gives any maximum of the density on a bond between two like atoms of a non-metal or metalloid to those atoms.", "The remaining notes are on the crystal's structure and ground state.", "The gap in r²SCAN is typically 20 to 30% too narrow, by our tests."], "structure": {"cell": {"a": 5.031, "c": 22.607}, "sites": [["Ba", "3a", 0, 0, 0], ["Zn", "3b", 0, 0, 0.5], ["Se", "6c", 0, 0, 0.2415], ["O", "6c", 0, 0, 0.3146], ["O", "18f", 0.013, 0.3567, 0.8882]], "relaxed_in": "r²SCAN", "starting_structure": "a calculated one from the Alexandria database"}, "values": {"mean_charges_e": {"Ba": 1.7, "Zn": 1.48, "Se": 2.94, "O": -1.13}, "mean_basin_volumes_Å3": {"Ba": 24.2, "Zn": 8.7, "Se": 8.1, "O": 14.5}}, "ground_state": {"method": "r²SCAN", "program": "our DFT code", "energy_above_hull_meV_per_atom": 23, "magnetic_order": "none"}, "run_times": {"this_property": ["Our DFT code, r²SCAN single point with Bader charges (12 atoms, 256 k-points): 12 s on 4 vCPUs (AMD EPYC)."]}}